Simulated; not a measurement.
{"formula": "NaNpCl4", "space_group": "Imma", "property": "magnetic ground state among collinear orders", "method": {"name": "r²SCAN+rVV10", "program": "dft", "known_error": "On compounds of Ce, Yb and the actinides in our tests, it told rightly whether a magnet has a net moment or is an antiferromagnet in 29 of 41, and gave moments to 30 of 43 that have no magnetic order."}, "notes": ["The moments are spins alone, and a site's is that within a sphere whose radius is about 0.4 of its atom's shortest bond.", "The values with spin–orbit coupling rest on a further run, with no atom moved and the spins started along c. All the others leave it out. A small change in an actinide's spin doesn't show that the coupling matters little.", "A partly filled 5f shell has several states in r²SCAN, and a calculation can end in one that is up to 0.1 eV per atom above the lowest, with another gap and another ranking of the magnetic orders.", "The moments on neptunium are the spins alone, without the orbital moment, which opposes the spin and is usually as large or larger. The real moments on neptunium, and their order, may be quite different, or they may vanish.", "r²SCAN puts the filled 5f levels of neptunium too high and the empty ones too low, so the real gap may be much wider than r²SCAN's, as it was by 1.5 to 2 eV in our tests of three dioxides.", "With spin–orbit coupling a gap in r²SCAN+rVV10 is usually too narrow, so it needn't be nearer the real one than the gap without."], "caution": "Some of these results are doubtful; see the notes after them.", "structure": {"cell": {"a": 7.709, "b": 8.454, "c": 11.297}, "sites": [["Na", "4c", 0.25, 0.25, 0.25], ["Np", "4a", 0, 0, 0], ["Cl", "8h", 0, 0.0221, 0.2381], ["Cl", "8i", 0.2358, 0.25, 0.0015]], "relaxed_in": "r²SCAN+rVV10", "starting_structure": "a calculated one from the Alexandria database"}, "values": {"magnetic_order": "antiferromagnetic", "kind_of_order_is_decided_in_this_method": false, "net_moment_μB_per_formula_unit": 0.0, "site_moments_μB": {"Np": [3.66, -3.66]}, "with_spin_orbit": {"sizes_of_spin_moments_μB": {"Np": 3.53}}, "without_it_on_the_same_k_points": {"sizes_of_spin_moments_μB": {"Np": 3.66}}, "list_of_orders_from_another_structure_or_filling": [{"order": "the ground state's order (spins opposed in all of the Np–Np pairs at 4.23 Å and half at 6.84 Å)", "energy_meV_per_magnetic_atom": -222}, {"order": "spins opposed in half of the Np–Np pairs at 4.23 Å and half at 6.84 Å", "energy_meV_per_magnetic_atom": -221}, {"order": "spins opposed in none of the Np–Np pairs at 4.23 Å and half at 6.84 Å", "energy_meV_per_magnetic_atom": -221}, {"order": "spins opposed in all of the Np–Np pairs at 4.23 Å and none at 6.84 Å", "energy_meV_per_magnetic_atom": -2.4}, {"order": "parallel spins", "energy_meV_per_magnetic_atom": 0}]}, "ground_state": {"method": "r²SCAN+rVV10", "program": "dft", "energy_above_hull_meV_per_atom": 122}, "notes_on_the_results": {"notes": ["By their coarse meshes of k-points, the list's energies can be several meV off.", "The runs in the list of orders had another structure, spin state or filling of the orbitals than the ground state, so their energies don't measure the coupling of its spins.", "Spins are opposed in all of the Np–Np pairs at 4.23 Å.", "This is the lowest state found from seven collinear starts. The list's distances and energies, per Np, are from rougher runs with fewer k-points, on the structure relaxed from parallel spins. With the full k-points, and relaxed only where that promised a gain, this state lies 222 meV per Np below parallel spins. Relaxing this order promised next to no gain, so its structure is the one to which the parallel start relaxed. The list leaves out further states, from −2.1 up.", "Its orders lie further apart than couplings of spins could put them, mostly by their fillings of the 5f orbitals, so the order is in doubt."]}}